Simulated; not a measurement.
{"formula": "C13H12N2O", "space_group": "P-1", "property": "electric field gradients and quadrupole couplings", "method": {"name": "r²SCAN+rVV10", "program": "dft", "known_error": "In our tests on 74 crystals, 83 quadrupole couplings of various elements lay typically 10% from the measured ones, and within 25% four times in five, though small ones can be far off."}, "notes": ["The gradients are for atoms at rest. Vzz is the tensor's principal value of largest size. A coupling is the size of eQVzz/h, for the isotope's tabulated quadrupole moment Q (Stone, IAEA, INDC(NDS)-0833, 2021). A site's number counts its element's sites in the structure's order.", "Our tests had no ²H, and no ¹⁴N in a molecule. Where water or a CH₃, NH₃ or NH₄ group turns, a measured coupling is an average, and can be far smaller.", "The remaining notes are on the crystal's structure and ground state.", "In a crystal of molecules, the gap in r²SCAN+rVV10 was typically 35 to 45% narrower than by G₀W₀ in our tests."], "values": {"sites": {"C1": {"Vzz_1e21_V_per_m2": 2.36, "asymmetry": 0.23}, "C2": {"Vzz_1e21_V_per_m2": 3.02, "asymmetry": 0.67}, "C3": {"Vzz_1e21_V_per_m2": -2.41, "asymmetry": 0.6}, "C4": {"Vzz_1e21_V_per_m2": 3.93, "asymmetry": 0.01}, "C5": {"Vzz_1e21_V_per_m2": 2.67, "asymmetry": 0.12}, "C6": {"Vzz_1e21_V_per_m2": 3.2, "asymmetry": 0.09}, "C7": {"Vzz_1e21_V_per_m2": 2.52, "asymmetry": 0.47}, "C8": {"Vzz_1e21_V_per_m2": 0.72, "asymmetry": 0.19}, "C9": {"Vzz_1e21_V_per_m2": 3.31, "asymmetry": 0.07}, "C10": {"Vzz_1e21_V_per_m2": 3.33, "asymmetry": 0.24}, "C11": {"Vzz_1e21_V_per_m2": 2.52, "asymmetry": 0.3}, "C12": {"Vzz_1e21_V_per_m2": 2.14, "asymmetry": 0.56}, "C13": {"Vzz_1e21_V_per_m2": 3.23, "asymmetry": 0.63}, "H1": {"Vzz_1e21_V_per_m2": 2.86, "asymmetry": 0.06, "isotope": "2H", "quadrupole_coupling_size_MHz": 0.198, "highest_NQR_line_MHz": 0.152}, "H2": {"Vzz_1e21_V_per_m2": 2.74, "asymmetry": 0.06, "isotope": "2H", "quadrupole_coupling_size_MHz": 0.19, "highest_NQR_line_MHz": 0.145}, "H3": {"Vzz_1e21_V_per_m2": 2.91, "asymmetry": 0.07, "isotope": "2H", "quadrupole_coupling_size_MHz": 0.201, "highest_NQR_line_MHz": 0.154}, "H4": {"Vzz_1e21_V_per_m2": 2.83, "asymmetry": 0.23, "isotope": "2H", "quadrupole_coupling_size_MHz": 0.196, "highest_NQR_line_MHz": 0.158}, "H5": {"Vzz_1e21_V_per_m2": 2.82, "asymmetry": 0.04, "isotope": "2H", "quadrupole_coupling_size_MHz": 0.195, "highest_NQR_line_MHz": 0.148}, "H6": {"Vzz_1e21_V_per_m2": 2.87, "asymmetry": 0.05, "isotope": "2H", "quadrupole_coupling_size_MHz": 0.198, "highest_NQR_line_MHz": 0.151}, "H7": {"Vzz_1e21_V_per_m2": 2.87, "asymmetry": 0.07, "isotope": "2H", "quadrupole_coupling_size_MHz": 0.198, "highest_NQR_line_MHz": 0.152}, "H8": {"Vzz_1e21_V_per_m2": 2.75, "asymmetry": 0.05, "isotope": "2H", "quadrupole_coupling_size_MHz": 0.19, "highest_NQR_line_MHz": 0.145}, "H9": {"Vzz_1e21_V_per_m2": 2.8, "asymmetry": 0.08, "isotope": "2H", "quadrupole_coupling_size_MHz": 0.194, "highest_NQR_line_MHz": 0.149}, "H10": {"Vzz_1e21_V_per_m2": 2.69, "asymmetry": 0.01, "isotope": "2H", "quadrupole_coupling_size_MHz": 0.186, "highest_NQR_line_MHz": 0.14}, "H11": {"Vzz_1e21_V_per_m2": 2.86, "asymmetry": 0.05, "isotope": "2H", "quadrupole_coupling_size_MHz": 0.197, "highest_NQR_line_MHz": 0.151}, "H12": {"Vzz_1e21_V_per_m2": 2.81, "asymmetry": 0.04, "isotope": "2H", "quadrupole_coupling_size_MHz": 0.194, "highest_NQR_line_MHz": 0.147}, "O": {"Vzz_1e21_V_per_m2": -15.8, "asymmetry": 0.14, "isotope": "17O", "quadrupole_coupling_size_MHz": 9.77, "highest_NQR_line_MHz": 2.92}, "N1": {"Vzz_1e21_V_per_m2": -8.32, "asymmetry": 0.07, "Vzz_axis": "at 57° to its shortest bond (to C)", "isotope": "14N", "quadrupole_coupling_size_MHz": 4.11, "highest_NQR_line_MHz": 3.15}, "N2": {"Vzz_1e21_V_per_m2": -6.58, "asymmetry": 0.42, "Vzz_axis": "at 86° to the line to its nearest atom, an H", "isotope": "14N", "quadrupole_coupling_size_MHz": 3.25, "highest_NQR_line_MHz": 2.78}}}, "structure": {"cell": {"a": 5.826, "b": 7.543, "c": 12.076, "alpha": 97.41, "beta": 93.25, "gamma": 109.04}, "sites": [["C", "2i", 0.0443, 0.0153, 0.2054], ["C", "2i", 0.1399, 0.8734, 0.1721], ["C", "2i", 0.1673, 0.2692, 0.9708], ["C", "2i", 0.1736, 0.9925, 0.852], ["C", "2i", 0.1754, 0.6136, 0.4053], ["C", "2i", 0.1811, 0.5255, 0.2977], ["C", "2i", 0.2841, 0.1371, 0.9408], ["C", "2i", 0.3792, 0.8072, 0.5917], ["C", "2i", 0.3796, 0.353, 0.6747], ["C", "2i", 0.3892, 0.7182, 0.4747], ["C", "2i", 0.3876, 0.2644, 0.568], ["C", "2i", 0.4052, 0.5402, 0.2573], ["C", "2i", 0.4227, 0.4284, 0.1493], ["H", "2i", 0.001, 0.5998, 0.4368], ["H", "2i", 0.0112, 0.4449, 0.2459], ["H", "2i", 0.1382, 0.1282, 0.2741], ["H", "2i", 0.1481, 0.5009, 0.074], ["H", "2i", 0.2079, 0.8348, 0.6003], ["H", "2i", 0.2071, 0.3401, 0.7078], ["H", "2i", 0.2187, 0.1794, 0.5165], ["H", "2i", 0.2573, 0.8856, 0.8293], ["H", "2i", 0.3074, 0.8711, 0.2152], ["H", "2i", 0.3933, 0.7142, 0.6525], ["H", "2i", 0.4538, 0.1493, 0.9873], ["H", "2i", 0.4712, 0.0585, 0.3843], ["O", "2i", 0.4172, 0.6444, 0.8588], ["N", "2i", 0.0371, 0.7325, 0.0868], ["N", "2i", 0.2444, 0.4083, 0.0653]], "relaxed_in": "r²SCAN+rVV10", "starting_structure": "a measured one from the Crystallography Open Database"}, "ground_state": {"method": "r²SCAN+rVV10", "program": "dft", "energy_above_hull_meV_per_atom": 161, "magnetic_order": "none"}, "notes_on_the_results": {"notes": ["By Löwdin's projections, N1's p orbital along the axis of Vzz holds 1.59 electrons, and the two across it 1.17 each on average; N2's p orbital along the axis of Vzz holds 1.57 electrons, and the two across it 1.24 each on average. These counts move charge from anions to cations, so they compare only between sites with like neighbours, and to about 0.03 electron. In our tests such counts followed large changes of a gradient, but not always those of about 10%.", "The remaining notes are on the crystal's structure and ground state.", "Its volume ends 6% smaller than in the measured structure from which it began. The calculation leaves out thermal and zero-point expansion."]}, "run_times": {"this_property": ["r²SCAN+rVV10 single point with electric field gradients (56 atoms, 100 k-points): 27 s on 16 vCPUs (AMD EPYC).", "r²SCAN+rVV10 single point (56 atoms, 100 k-points): 32 s on 16 vCPUs (AMD EPYC).", "Together these used 16 vCPU-minutes."]}}